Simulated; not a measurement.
{"fragment": "Ni", "formula": "Ni", "covered_by": "Al(CH3)*, 5 in the cell, or 5.3 a nm²", "face": "NiAl(110)", "about": "Part of a network of reactions for the thermal atomic layer deposition of NiAl on itself. The slab was cut from the crystal at rev-vdW-DF2's lattice (a = 2.881 Å), and is 6.2 Å thick, with its lowest 50% of atoms held and Al and Ni outermost. In rev-vdW-DF2 it had the lowest surface energy of 8 endings of 5 low-index faces that aren't polar, each in its smallest cell, at chemical potentials midway between those of the film's equilibria with its two neighbouring solids. In rev-vdW-DF2's tests of this slab with Cl, CO and an adatom, a finer k-mesh than the energies' moved an energy of adsorption by up to 0.02 eV (1.2%), a wider cell (where the site was the same) by 0.01 eV (1.1%), and more held layers by 0.04 eV (2.9%), where the percentages are of those energies' mean size.", "method": "Plane-wave PAW DFT in our DFT code. rev-vdW-DF2 made the structures and vibrations, from starts that learned potentials proposed, and r²SCAN+rVV10, optB88-vdW and RPBE are single points on those structures. optB88-vdW is close kin to rev-vdW-DF2, so their agreement shows little. RPBE has no dispersion, so it binds large fragments too weakly, to the slab and to each other. A star marks what is adsorbed. Energies are electronic, with no zero-point energy unless they say so. PET-MAD ran with D3 dispersion. The slab is Al32Ni32, with its lowest 32 atoms held, in a cell of 0.94 nm² by 25 Å, with a dipole correction. Its k-mesh is 2×2 shifted for structures and 3×3 for energies, which are extrapolated from a Gaussian smearing of 0.2 eV. Each energy had a search for lower electronic states. rev-vdW-DF2's also tested for a magnet, and the other methods have spin only where it found one. In a bond or a structure the slab's atoms are marked (s) and the layer's (l), and z is from the slab's highest atom under the layer alone. Atoms count as bonded within 1.22 times the sum of their covalent radii plus 0.1 Å, and hollows of different stacking aren't told apart. Wavenumbers are with the slab held still, so by the reduced mass the stretch of a bond to one of its atoms is too low, by up to about half where that atom is much the lighter. The layer is held still too, so the stretch of a heavy atom's bond to one of its light atoms can be several times too low. The layer's copies are spectators, and whatever the equation names is added to them. Every structure has that same count, which stay whole on the slab but are arranged anew, and its energy is taken against the layer alone, as its own search arranged it, which needn't be the lowest way. What is added can squeeze the spectators into the rest of a small cell, which can cost more than on a wide face at this coverage. Only a metal atom that is added, bare or in a complex, may bond to spectators, and not if one of its ligands is their like. Any other bond to one counts as another species, and so as another step. Whether such a layer would form, or last at a process's temperature, isn't tested here.", "the_layer_alone_in_rev-vdW-DF2": {"copies_by_their_bonds": {"Al to 2 Al and 2 Ni": 5}, "contacts_of_bonding_length_between_copies": {"Al–Al": 2}}, "known_errors": ["Against 9 binding energies of H, O and small molecules on Ru, Rh and Ir, derived from measurements, the mean absolute error was 0.33 eV (29% of the mean size) in rev-vdW-DF2, 0.49 (43%) in r²SCAN+rVV10, 0.33 (29%) in optB88-vdW and 0.29 (25%) in RPBE. In rev-vdW-DF2, all of them were too strong. RPBE's error is mostly that of NH₃ and two alkanes, which it binds too weakly or not at all. In rev-vdW-DF2, 7 differences between them of over 0.2 eV (0.61 on average) were 25% off, and 100% had the right sign. So rev-vdW-DF2 missed our pass mark (0.2 eV and 25%, with differences under 50% off and 85% right in sign). Trends between faces are barely tested. No measured case had a halogen, a precursor or a large ligand, or was on Mo or a compound.", "That check is of clean faces. Among spectators only two values were checked, water's binding among O on Ru and CO's barrier to burning among O on Rh (with 0.44 of a layer, against the measured 0.5), and the mean absolute error was 0.18 eV (20% of the mean size) in rev-vdW-DF2, 0.33 (37%) in r²SCAN+rVV10, 0.18 (21%) in optB88-vdW and 0.27 (30%) in RPBE. These are too few for a pass.", "A lower arrangement may exist. A fragment that is no step's reactant has seldom had such a start.", "Of 161 random states and tops on covered faces, a search twice as long from another seed found one lower by over 0.1 eV for 29 (18%), by 1.12 eV at most, and only a higher one for 25. It found one for 1 of the 2 that had none.", "In 14 random cases with no spin in the narrower cells, VASP's r²SCAN+rVV10 gave the saddles' heights over their two ends within 0.008 eV of this program's on average (1.0% of their mean size), and 0.04 eV at worst."], "search": "The learned potential PET-MAD relaxed 72 starts, and then 48 changes to the lowest. Another learned potential relaxed the lowest again. DFT relaxed 2 of the proposed structures.", "reaction": "Ni(solid) → Ni*", "its_energy_eV": {"covered": {"rev-vdW-DF2": -0.51, "r²SCAN+rVV10": -0.41, "optB88-vdW": -0.52, "RPBE": -0.5, "range": "0.11 eV, 23% of their mean size (0.11 eV without RPBE)", "signs": "agree"}, "clean": {"rev-vdW-DF2": 0.96, "r²SCAN+rVV10": 1.2, "optB88-vdW": 0.92, "RPBE": 0.87}}, "rise_from_the_clean_face_eV": {"rev-vdW-DF2": -1.48, "r²SCAN+rVV10": -1.61, "optB88-vdW": -1.43, "RPBE": -1.36, "range": "0.25 eV, 17% of their mean size (0.18 eV without RPBE)", "signs": "agree"}, "in_rev-vdW-DF2": {"bonded": "Ni to 2 Al and 2 Ni; Ni to a spectator's Al (×4)", "bonded_on_the_clean_face": "Ni to 2 Al and 2 Ni", "bonds_to_the_slab_Å": {"Ni1–Al(s)": [2.31, 2.33], "Ni1–Ni(s)": [2.62, 2.65]}, "bader_charge_e": -2.49, "work_function_eV": {"the_layer_alone": 4.17, "with_it": 4.46}, "wavenumbers_cm-1": "204 209 215", "to_the_nearest_spectators_Å": ["Ni1–Al(l) 2.43", "Ni1–Al(l) 2.43", "Ni1–Al(l) 2.44", "Ni1–Al(l) 2.44"], "structure_Å": "Ni1 0.00 0.00 1.51; Al(s) -0.87 -1.22 -0.26; Al(s) 0.88 1.31 -0.20; Ni(s) 1.72 -1.15 -0.10; Ni(s) -1.73 1.21 -0.10; Al(l) -2.39 -0.30 1.79; Al(l) 0.54 -2.35 1.79; Al(l) -0.68 2.31 1.87; Al(l) 2.40 0.30 1.81"}, "run_times": ["a search for a fragment's layers with the learned potential PET-MAD (119 atoms): 1,716 s on 16 vCPUs (AMD EPYC).", "anneals by molecular dynamics, and relaxations with a learned potential, and not DFT (89 atoms): 105 s on one shared H100.", "relaxations with a learned potential, and not DFT, 2 runs (89 to 90 atoms): 1 s each on one shared H100.", "rev-vdW-DF2 relaxation of a slab in our DFT code, 6 runs (89 to 90 atoms): 100 to 295 s each on 16 vCPUs (AMD EPYC).", "rev-vdW-DF2 single point on a slab in our DFT code, with a search for lower electronic states, 3 runs (89 to 90 atoms): 42 to 165 s each on 16 vCPUs (AMD EPYC, Intel Xeon).", "a search for a fragment's poses with the learned potential PET-MAD (65 atoms): 42 s on 16 vCPUs (AMD EPYC).", "a search for a fragment's poses among spectators with the learned potential PET-MAD (90 atoms): 372 s on 16 vCPUs (AMD EPYC).", "r²SCAN+rVV10 single point on a slab in our DFT code, with a search for lower electronic states, 2 runs (89 to 90 atoms): 118 to 119 s each on 16 vCPUs (AMD EPYC).", "optB88-vdW single point on a slab in our DFT code, with a search for lower electronic states, 2 runs (89 to 90 atoms): 36 to 50 s each on 16 vCPUs (AMD EPYC).", "RPBE single point on a slab in our DFT code, with a search for lower electronic states, 2 runs (89 to 90 atoms): 21 to 35 s each on 16 vCPUs (AMD EPYC).", "rev-vdW-DF2 force constants of an adsorbate by finite differences in our DFT code (90 atoms): 108 s on 16 vCPUs (AMD EPYC)."]}